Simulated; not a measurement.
{"formula": "Ba5Co5O13Cl", "space_group": "C2/m", "property": "electric field gradients and quadrupole couplings", "method": {"name": "r²SCAN+U (U = 2.3 eV on Co)", "program": "dft", "known_error": "In our tests on 74 crystals, none a known magnet or with a U, 83 quadrupole couplings lay typically 10% from the measured ones, but small ones can be far off, and in four salts with nearly degenerate d orbitals Fe's Mössbauer splittings were mostly 1.6 to 3 times too large."}, "notes": ["The gradients are for atoms at rest. Vzz is the tensor's principal value of largest size. A coupling is the size of eQVzz/h, for the isotope's tabulated quadrupole moment Q (Stone, IAEA, INDC(NDS)-0833, 2021). A site's number counts its element's sites in the structure's order.", "The gradients are those of the magnetic state, whose order, uneven filling of the orbitals or slight distortion can give a site a gradient or an asymmetry that the structure's symmetry forbids. Where it makes a site's atoms differ, the largest is given. An NQR line leaves out the hyperfine field of that order, which would split it.", "The remaining notes are on the crystal's structure and ground state.", "In our tests on oxides, the gap in r²SCAN with a U missed measured ones by 0.5 eV on average, and was about as often too wide as too narrow.", "r²SCAN+U can choose the wrong magnetic order, or give one to a crystal that really has none.", "With a U, an order of the d orbitals can distort a crystal far more than it really does."], "caution": "Some of these results are doubtful; see the notes after them.", "structure": {"cell": {"a": 9.899, "b": 5.669, "c": 24.381, "beta": 90.15}, "sites": [["Ba", "4i", 0.0012, 0, 0.2431], ["Ba", "4i", 0.3323, 0, 0.4605], ["Ba", "4i", 0.3326, 0, 0.0392], ["Ba", "4i", 0.3335, 0, 0.6282], ["Ba", "4i", 0.3334, 0, 0.8731], ["Co", "2a", 0, 0, 0], ["Co", "2c", 0, 0, 0.5], ["Co", "4i", 0.0015, 0, 0.8975], ["Co", "4i", 0.0015, 0, 0.6022], ["Co", "4i", 0.3329, 0, 0.1755], ["Co", "4i", 0.334, 0, 0.3244], ["Cl", "4i", 0.3341, 0, 0.7496], ["O", "4i", 0.1474, 0, 0.5504], ["O", "4i", 0.1476, 0, 0.95], ["O", "4i", 0.1626, 0, 0.1486], ["O", "4i", 0.1696, 0, 0.3555], ["O", "4i", 0.3263, 0, 0.2525], ["O", "8j", 0.071, 0.2189, 0.0491], ["O", "8j", 0.0705, 0.2186, 0.4509], ["O", "8j", 0.0737, 0.2407, 0.8489], ["O", "8j", 0.0773, 0.2438, 0.6496]], "relaxed_in": "r²SCAN+U (U = 2.3 eV on Co)", "starting_structure": "a measured one from the Crystallography Open Database"}, "values": {"sites": {"Ba1": {"Vzz_1e21_V_per_m2": -11.8, "asymmetry": 0.19, "isotope": "137Ba", "quadrupole_coupling_size_MHz": 67.3, "highest_NQR_line_MHz": 33.9}, "Ba2": {"Vzz_1e21_V_per_m2": 8.97, "asymmetry": 0.14, "isotope": "137Ba", "quadrupole_coupling_size_MHz": 51.2, "highest_NQR_line_MHz": 25.7}, "Ba3": {"Vzz_1e21_V_per_m2": 10.5, "asymmetry": 0.19, "isotope": "137Ba", "quadrupole_coupling_size_MHz": 59.7, "highest_NQR_line_MHz": 30.0}, "Ba4": {"Vzz_1e21_V_per_m2": -3.27, "asymmetry": 0.31, "isotope": "137Ba", "quadrupole_coupling_size_MHz": 18.7, "highest_NQR_line_MHz": 9.48}, "Ba5": {"Vzz_1e21_V_per_m2": 2.17, "asymmetry": 0.45, "isotope": "137Ba", "quadrupole_coupling_size_MHz": 12.4, "highest_NQR_line_MHz": 6.39}, "Co1": {"Vzz_1e21_V_per_m2": -14.6, "asymmetry": 0.25, "isotope": "59Co", "quadrupole_coupling_size_MHz": 148, "highest_NQR_line_MHz": 31.5}, "Co2": {"Vzz_1e21_V_per_m2": -14.5, "asymmetry": 0.28, "isotope": "59Co", "quadrupole_coupling_size_MHz": 147, "highest_NQR_line_MHz": 31.2}, "Co3": {"Vzz_1e21_V_per_m2": 1.48, "asymmetry": 0.94, "isotope": "59Co", "quadrupole_coupling_size_MHz": 15.1, "highest_NQR_line_MHz": 2.92}, "Co4": {"Vzz_1e21_V_per_m2": 1.69, "asymmetry": 0.72, "isotope": "59Co", "quadrupole_coupling_size_MHz": 17.2, "highest_NQR_line_MHz": 3.48}, "Co5": {"Vzz_1e21_V_per_m2": 18.3, "asymmetry": 0.16, "isotope": "59Co", "quadrupole_coupling_size_MHz": 186, "highest_NQR_line_MHz": 39.8}, "Co6": {"Vzz_1e21_V_per_m2": -4.84, "asymmetry": 0.16, "isotope": "59Co", "quadrupole_coupling_size_MHz": 49.2, "highest_NQR_line_MHz": 10.5}, "Cl": {"Vzz_1e21_V_per_m2": -0.51, "asymmetry": 0.5, "Vzz_axis": "towards a neighbouring Ba", "isotope": "35Cl", "quadrupole_coupling_size_MHz": 1.0, "highest_NQR_line_MHz": 0.523}, "O1": {"Vzz_1e21_V_per_m2": -9.62, "asymmetry": 0.15, "isotope": "17O", "quadrupole_coupling_size_MHz": 5.95, "highest_NQR_line_MHz": 1.78}, "O2": {"Vzz_1e21_V_per_m2": -9.35, "asymmetry": 0.2, "isotope": "17O", "quadrupole_coupling_size_MHz": 5.79, "highest_NQR_line_MHz": 1.72}, "O3": {"Vzz_1e21_V_per_m2": 7.47, "asymmetry": 0.62, "isotope": "17O", "quadrupole_coupling_size_MHz": 4.62, "highest_NQR_line_MHz": 1.3}, "O4": {"Vzz_1e21_V_per_m2": 7.06, "asymmetry": 0.15, "isotope": "17O", "quadrupole_coupling_size_MHz": 4.37, "highest_NQR_line_MHz": 1.31}, "O5": {"Vzz_1e21_V_per_m2": 6.18, "asymmetry": 0.22, "isotope": "17O", "quadrupole_coupling_size_MHz": 3.82, "highest_NQR_line_MHz": 1.14}, "O6": {"Vzz_1e21_V_per_m2": -8.18, "asymmetry": 0.35, "isotope": "17O", "quadrupole_coupling_size_MHz": 5.06, "highest_NQR_line_MHz": 1.48}, "O7": {"Vzz_1e21_V_per_m2": -8.51, "asymmetry": 0.26, "isotope": "17O", "quadrupole_coupling_size_MHz": 5.27, "highest_NQR_line_MHz": 1.56}, "O8": {"Vzz_1e21_V_per_m2": 7.82, "asymmetry": 0.32, "isotope": "17O", "quadrupole_coupling_size_MHz": 4.84, "highest_NQR_line_MHz": 1.43}, "O9": {"Vzz_1e21_V_per_m2": 7.42, "asymmetry": 0.14, "isotope": "17O", "quadrupole_coupling_size_MHz": 4.59, "highest_NQR_line_MHz": 1.37}}}, "ground_state": {"method": "r²SCAN+U", "program": "dft", "energy_above_hull_meV_per_atom": 4, "magnetic_order": "ferrimagnetic", "kind_of_order_is_decided_in_this_method": false}, "notes_on_the_results": {"notes": ["By Löwdin's projections, Cl's p orbital along the axis of Vzz holds 1.80 electrons, and the two across it 1.83 each on average. These counts move charge from anions to cations, so they compare only between sites with like neighbours, and to about 0.03 electron. In our tests an imbalance of under 0.2 electron followed the gradient poorly.", "Where the asymmetry is near 1, Vzz's sign and axis say little.", "The remaining notes are on the crystal's structure and ground state.", "The crystal's relaxation began in space group P6_3/mmc with 48 atoms in the primitive cell, and didn't keep that symmetry.", "One structure of this formula that might lie lower, Ba₅Co₅O₁₃Cl (from the Materials Project, space group P6_3/mmc, with 48 atoms in its primitive cell), went uncalculated, so the energy above the hull may be too low.", "The magnetic order is undecided, since a search that included doubled cells couldn't be completed, and an order in one may lie lower. Within the cell too, the lowest states are too close to rank with confidence.", "Against the structure on which the magnetic orders were first compared, the lowest one's relaxation shifts atoms by up to 0.17 Å.", "The electrons with a U may settle in several states, and this is the lowest that a search found in this cell."]}, "run_times": {"this_property": ["r²SCAN+U single point with electric field gradients (48 atoms, 60 k-points, spin-polarised): 4.1 min on 16 vCPUs (AMD EPYC).", "r²SCAN+U single point (48 atoms, 60 k-points, spin-polarised): 4.7 min on 16 vCPUs (AMD EPYC).", "Together these used 2.3 vCPU-hours."]}}